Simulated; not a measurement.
{"formula": "La2Pd3Si", "space_group": "Pmm2", "property": "Bader charges", "method": {"name": "r²SCAN, with Bader's analysis of the density", "program": "our DFT code", "known_error": "In our tests on over 100 crystals, our DFT code's and VASP's mean charges of an element differed by 0.01 e in the median, and by about 0.3 e at most, in perchlorates, where our DFT code's match a calculation with all the electrons."}, "notes": ["Sites are numbered by element in the order of the structure's list, and are given only where an element's atoms differ by 0.05 e or more.", "A Bader charge is not an oxidation state: in a salt it's usually smaller, and in an alloy it also counts how the atoms share the space.", "Our own script averages the atoms' charges, and gives any maximum of the density on a bond between two like atoms of a non-metal or metalloid to those atoms.", "Electrons between the atoms, as in an electride, count as an atom's unless the density has a maximum there."], "values": {"mean_charges_e": {"La": 1.59, "Pd": -0.98, "Si": -0.23}, "charges_of_unlike_sites_e": {"Pd1": -0.93, "Pd2": -1.03, "Pd3": -0.99}, "mean_basin_volumes_Å3": {"La": 21.6, "Pd": 23.6, "Si": 19.6}}, "structure": {"cell": {"a": 3.94, "b": 4.388, "c": 7.739}, "sites": [["La", "1a", 0, 0, 0], ["La", "1b", 0, 0.5, 0.4876], ["Pd", "1c", 0.5, 0, 0.3304], ["Pd", "1c", 0.5, 0, 0.681], ["Pd", "1d", 0.5, 0.5, 0.1244], ["Si", "1d", 0.5, 0.5, 0.8123]], "relaxed_in": "r²SCAN", "starting_structure": "a calculated one from the Alexandria database"}, "ground_state": {"method": "r²SCAN", "program": "our DFT code", "energy_above_hull_meV_per_atom": 41, "magnetic_order": "none"}, "run_times": {"this_property": ["Our DFT code, r²SCAN single point with Bader charges (6 atoms, 700 k-points): 59 s on 4 vCPUs (AMD EPYC)."]}}